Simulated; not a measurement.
{"what": "The passage of one Al atom through monolayer 1H-WSe₂ with one Se vacancy in the upper face.", "series": ["Metals through monolayer 1H-WSe₂ with one Se vacancy in the upper face (the metal changes)", "Al through openings in monolayer 1H-WSe₂ (the opening changes)", "Al through sheets with one chalcogen vacancy in the upper face (the sheet changes)"], "method": "Plane-wave PAW DFT in our DFT code, with a smooth cutoff about 450 eV, Gaussian smearing of 0.01 eV, a dipole correction and a search for lower electronic states at each minimum and top. Structures, and every value that names no other method, are from r²SCAN+rVV10 on Γ alone, at its own lattice constant. The values of HSE06+rVV10, rev-vdW-DF2, RPBE are single points at those structures, and not their own minima or saddles. HSE06's rVV10 has our DFT code's own fitted damping. RPBE has no dispersion. VASP 6.6.1 repeated r²SCAN+rVV10's single points with its own PAW datasets, at 600 eV. Each value under energies includes the change that r²SCAN+rVV10 gave on a Γ-centred 3×3 k-mesh. The periodic cell is neutral, with one guest, and the sheet free-standing, with no substrate, metal film or field. Energies are static, with no zero-point or thermal terms, and with collinear spin and no spin–orbit coupling.", "search": "The learned potential PET-MAD-S 1.6 proposed the structures: it dropped the atom on up to ten spots of each face (or of one, where they're alike) and put it at 16 random places in the sheet, all within 2.5 Å of the defect's middle, and relaxed 14 ways through, of which 3 had their minima relaxed in DFT. The minima and tops given here were then relaxed in r²SCAN+rVV10, with every atom free and the cell fixed, the tops by a climbing elastic band. The atom was also dropped into the widest channel in r²SCAN+rVV10 itself. The path is the lowest over all those hops, which may be joined through copies by symmetry. Hops that looked far lower than the highest weren't climbed. No path was tried on which the atom stays behind in place of one of the sheet's, so a lower route may exist.", "lab_check": "The barriers are unchecked, as we found no measured one for a metal's passage through a known opening. Against related measurements, mostly on supported sheets or bulk crystals, r²SCAN+rVV10 missed two of our marks. Taking a top under the free atom's energy plus 0.3 eV as passable, it gave 4 of 5 reported outcomes (3 of them inferred with DFT's help), but not the only one that was blocked, Au at bilayer silica. For K on graphene it gave a binding 46% (0.46 eV) stronger, and a height just over 7% lower, than those on graphite, against marks of 25% and 7%. It met our marks on 6 bond lengths in graphene's holes (1.2% off on average; 4 are EXAFS fits of N-doped carbon powders) and on adatoms' sites and magnetism (5 of 6 right, but not Co's site).", "known_errors": "The search can miss a lower path or minimum. A second one, with other random starts and twice the effort, moved 5 of 58 random cases' barriers by over 0.1 eV: one down by 0.4 eV (53%), and four up by 8 to 14%. Another learned potential led DFT to a barrier over 0.1 eV lower in 2 of 27 (by 4 to 5%), and to such a deeper minimum in 1 of 28 (by 7% of its binding). Cells about twice as large moved 10 barriers by 0.05 eV on average (1.5% of their mean, but 45% of the smallest), and their binding energies by up to 7%, though the cases that depend most on the k-mesh weren't among them. In 4 cases VASP, on the same structures, differed by up to 0.02 eV in the barrier (at most 8%) and up to 0.13 eV in the binding energy (29% of that one).", "definitions": "A minimum counts if the guest has pulled none of the sheet's atoms from its place and lies within 3.3 Å of the defect's axis, or else only where no other was found. A landing is the lowest such one that an atom dropped from that side relaxed into, which can lie within the sheet, or at which the proposed paths stopped at over 2.2 Å from the middle on that side, if the way from there has the same top. A barrier is the path's top over that landing, so it leaves out the energy to get away again afterwards. The binding energy is the free atom's and the empty sheet's, less that of the deepest minimum that counts, which needn't lie on the path. A height is over the sheet's middle plane, as that lies about the atom. The solid metal is fcc Al.", "empty_sheet": {"cell": "W27Se53", "unstrained_lattice_constant_A": 3.299, "faces_are_alike": false, "widest_straight_channel_radius_to_the_nuclei_A": 1.81, "cell_moment_muB": {"r²SCAN+rVV10": 0.0, "HSE06+rVV10": 0.0, "rev-vdW-DF2": 0.0, "RPBE": 0.0, "r²SCAN+rVV10 in VASP": 0.0}, "highest_filled_and_lowest_empty_level_from_the_upper_vacuum_eV": {"r²SCAN+rVV10": [-5.37, -4.03], "HSE06+rVV10": [-5.6, -3.85]}, "about": "This is the lowest form that was found from starts near the plain cut. One whose atoms have hopped to other sites could be lower.", "largest_move_as_the_opening_relaxed_A": 0.21}, "free_atom_moment_muB": {"r²SCAN+rVV10": 1.0, "HSE06+rVV10": 1.0, "rev-vdW-DF2": 1.0, "RPBE": 1.0, "r²SCAN+rVV10 in VASP": 1.0}, "outcome": "In r²SCAN+rVV10 the cell's moment is 3 μB at the upper landing and 1 at the top, so the barrier assumes that the spin changes freely on the way.", "energies": {"barrier_from_above_eV": {"r²SCAN+rVV10": 3.26, "HSE06+rVV10": 3.43, "rev-vdW-DF2": 3.17, "RPBE": 3.24, "r²SCAN+rVV10 in VASP": 3.24}, "barrier_from_below_eV": {"r²SCAN+rVV10": 2.08, "HSE06+rVV10": 2.16, "rev-vdW-DF2": 2.31, "RPBE": 2.4, "r²SCAN+rVV10 in VASP": 2.06}, "binding_energy_eV": {"r²SCAN+rVV10": 2.83, "HSE06+rVV10": 3.05, "rev-vdW-DF2": 2.41, "RPBE": 1.96, "r²SCAN+rVV10 in VASP": 2.83}, "top_over_the_free_atom_eV": {"r²SCAN+rVV10": 0.43, "HSE06+rVV10": 0.37, "rev-vdW-DF2": 0.76, "RPBE": 1.28, "r²SCAN+rVV10 in VASP": 0.4}, "deepest_minimum_over_the_solid_metal_eV": {"r²SCAN+rVV10": 0.9}, "top_over_the_solid_metal_eV": {"r²SCAN+rVV10": 4.16}, "deepest_minimum_over_an_adatom_on_the_perfect_sheet_eV": {"r²SCAN+rVV10": -1.88, "HSE06+rVV10": -2.02, "rev-vdW-DF2": -1.52, "RPBE": -1.58}, "top_over_an_adatom_on_the_perfect_sheet_eV": {"r²SCAN+rVV10": 1.38, "HSE06+rVV10": 1.41, "rev-vdW-DF2": 1.65, "RPBE": 1.66}}, "agreement": {"barrier_from_above": "The 4 functionals span 0.26 eV (8% of r²SCAN+rVV10's value), and agree on the sign.", "binding_energy": "The 4 functionals span 1.09 eV (39% of r²SCAN+rVV10's value), and agree on the sign.", "top_over_the_free_atom": "The 4 functionals span 0.91 eV (212% of r²SCAN+rVV10's value), and agree on the sign."}, "rates": {"about": "log₁₀ of the passages a second of an atom at the upper landing, by Arrhenius's law with an assumed, and not calculated, attempt frequency of 10¹³ per second. It leaves out getting away on the far side, and the atom's leaving by easier ways.", "at_100_C": {"r²SCAN+rVV10": -31.0, "HSE06+rVV10": -33.3, "rev-vdW-DF2": -29.8, "RPBE": -30.8, "spread_in_decades": 3.5}, "at_400_C": {"r²SCAN+rVV10": -11.4, "HSE06+rVV10": -12.7, "rev-vdW-DF2": -10.7, "RPBE": -11.3, "spread_in_decades": 1.9}}, "landing_from_above": {"height_A": 1.97, "nearest_neighbours_A": {"W": [2.72, 2.72, 2.72]}, "guest_hirshfeld_moment_muB": 0.88, "guest_bader_charge_e": 0.92, "largest_move_of_a_sheet_atom_A": 0.12, "cell_moment_muB": {"r²SCAN+rVV10": 3.0, "HSE06+rVV10": 3.0, "rev-vdW-DF2": 3.0, "RPBE": 3.0, "r²SCAN+rVV10 in VASP": 3.0}, "highest_filled_and_lowest_empty_level_from_the_upper_vacuum_eV": {"r²SCAN+rVV10": [-5.19, -4.42], "HSE06+rVV10": [-5.45, -4.27]}}, "landing_from_below": {"height_A": -3.48, "nearest_neighbours_A": {"Se": [2.65, 2.67, 2.7]}, "guest_hirshfeld_moment_muB": 0.0, "guest_bader_charge_e": 0.91, "largest_move_of_a_sheet_atom_A": 0.13, "cell_moment_muB": {"r²SCAN+rVV10": 1.0, "HSE06+rVV10": 1.0, "rev-vdW-DF2": 1.0, "RPBE": 1.0, "r²SCAN+rVV10 in VASP": 1.0}, "highest_filled_and_lowest_empty_level_from_the_upper_vacuum_eV": {"r²SCAN+rVV10": [-4.55, -3.95], "HSE06+rVV10": [-4.84, -3.8]}}, "top_of_the_path": {"height_A": -0.1, "nearest_neighbours_A": {"Se": [2.34, 2.38, 2.47], "W": [2.45, 2.55, 2.75]}, "guest_hirshfeld_moment_muB": 0.05, "guest_bader_charge_e": 2.12, "sheet_bonds_opened": ["Se–W from 2.52 to 3.03 Å", "Se–W from 2.54 to 3.69 Å", "Se–W from 2.52 to 4.15 Å"], "sheet_bonds_made": ["Se–W from 4.02 to 2.75 Å"], "largest_move_of_a_sheet_atom_A": 1.37, "cell_moment_muB": {"r²SCAN+rVV10": 1.0, "HSE06+rVV10": 1.0, "rev-vdW-DF2": 1.0, "RPBE": 1.0, "r²SCAN+rVV10 in VASP": 1.0}, "highest_filled_and_lowest_empty_level_from_the_upper_vacuum_eV": {"r²SCAN+rVV10": [-4.6, -4.23], "HSE06+rVV10": [-4.84, -4.12]}, "energy_of_bending_the_sheet_alone_eV": 5.34}, "path": {"about": "From above to below, in r²SCAN+rVV10, without the finer mesh. Energies count from the landing from above, and the images' include the smearing's entropy.", "steps": [{"minimum_eV": 0.0, "height_A": 1.97, "nearest_neighbours_A": {"W": [2.72, 2.72, 2.72]}}, {"hop": "climbed", "top_eV": 2.36, "images_height_A": [1.97, 1.97, 1.72, 1.57, 1.39, 1.3], "images_eV": [0.0, 0.38, 1.59, 2.02, 2.36, 2.34], "images_cell_moment_muB": [3.0, 3.0, 1.0, 1.0, 1.0, 1.0]}, {"minimum_eV": 2.34, "height_A": 1.3, "nearest_neighbours_A": {"Se": [2.3, 2.59], "W": [2.47, 2.71, 2.75]}}, {"hop": "climbed", "top_eV": 3.23, "images_height_A": [1.3, 0.83, 0.32, 0.14, 0.13, -0.1, -0.26, -0.48, -0.65], "images_eV": [2.34, 2.57, 2.84, 2.89, 3.2, 3.23, 2.72, 2.23, 2.05], "images_cell_moment_muB": [1.0, 1.0, 1.0, 1.0, 1.0, 1.0, 1.0, 1.0, 1.0]}, {"minimum_eV": 2.05, "height_A": -0.65, "nearest_neighbours_A": {"Se": [2.31, 2.35, 2.6], "W": [2.5, 2.76, 2.77]}}, {"hop": "climbed", "top_eV": 2.7, "images_height_A": [-0.65, -0.97, -1.62, -2.1, -2.69, -3.1, -3.48], "images_eV": [2.05, 2.28, 2.48, 2.7, 2.39, 1.66, 1.2], "images_cell_moment_muB": [1.0, 1.0, 1.0, 1.0, 1.0, 1.0, 1.0]}, {"minimum_eV": 1.2, "height_A": -3.48, "nearest_neighbours_A": {"Se": [2.65, 2.67, 2.7]}}], "crosses_this_far_from_the_axis_A": 2.9, "higher_paths_tops_eV": [3.47, 3.72, 3.98]}, "structures": {"about": "Cartesian positions in Å, from r²SCAN+rVV10, of the guest and of 24 of the sheet's atoms about its way.", "cell": [[14.846, 8.572, 0.0], [-14.846, 8.572, 0.0], [0.0, 0.0, 17.0]], "empty": ["W 1.53 0.88 -0.10", "Se 3.18 0.00 1.62", "Se 3.28 0.02 -1.70", "Se -4.93 2.85 1.68", "Se -4.95 2.86 -1.65", "W -1.53 0.88 -0.10", "Se 0.00 0.00 -1.87", "W -3.29 3.78 0.00", "Se -1.59 2.75 1.62", "Se -1.66 2.83 -1.70", "W 0.00 3.77 -0.04", "Se 1.59 2.75 1.62", "Se 1.66 2.83 -1.70", "W -3.27 -1.89 -0.04", "Se -1.59 -2.75 1.62", "Se -1.62 -2.85 -1.70", "W 0.00 -1.77 -0.10", "Se 1.59 -2.75 1.62", "Se 1.62 -2.85 -1.70", "Se -4.90 -2.83 1.66", "Se -4.95 -2.86 -1.66", "W -4.92 0.96 0.00", "Se -3.18 0.00 1.62", "Se -3.28 0.02 -1.70"], "landing_from_above": ["Al 0.00 0.00 1.89", "W 1.63 0.94 -0.07", "Se 3.24 0.00 1.65", "Se 3.31 0.00 -1.70", "Se -4.94 2.85 1.67", "Se -4.95 2.86 -1.66", "W -1.63 0.94 -0.07", "Se 0.00 0.00 -1.75", "W -3.29 3.80 0.00", "Se -1.62 2.81 1.65", "Se -1.66 2.87 -1.70", "W 0.00 3.79 -0.02", "Se 1.62 2.81 1.65", "Se 1.66 2.87 -1.70", "W -3.28 -1.89 -0.02", "Se -1.62 -2.81 1.65", "Se -1.66 -2.87 -1.70", "W 0.00 -1.88 -0.07", "Se 1.62 -2.81 1.65", "Se 1.66 -2.87 -1.70", "Se -4.93 -2.85 1.66", "Se -4.95 -2.86 -1.66", "W -4.94 0.95 0.00", "Se -3.24 0.00 1.65", "Se -3.31 0.00 -1.70"], "landing_from_below": ["Al -1.71 0.96 -3.60", "W 1.50 0.98 -0.12", "Se 3.13 0.03 1.60", "Se 3.29 0.03 -1.68", "Se -4.92 2.84 1.68", "Se -4.97 2.87 -1.66", "W -1.46 0.92 -0.15", "Se 0.07 -0.06 -1.91", "W -3.30 3.78 0.00", "Se -1.56 2.75 1.59", "Se -1.65 2.90 -1.73", "W 0.03 3.80 -0.05", "Se 1.59 2.79 1.63", "Se 1.69 2.88 -1.73", "W -3.25 -1.93 -0.05", "Se -1.59 -2.79 1.62", "Se -1.66 -2.92 -1.75", "W -0.06 -1.87 -0.16", "Se 1.55 -2.76 1.60", "Se 1.65 -2.89 -1.72", "Se -4.90 -2.84 1.66", "Se -4.96 -2.88 -1.66", "W -4.93 0.97 0.00", "Se -3.12 0.01 1.56", "Se -3.31 -0.01 -1.70"], "top_of_the_path": ["Al -2.68 1.15 -0.03", "W 2.03 0.86 -0.32", "Se 3.40 -0.03 1.54", "Se 3.59 -0.10 -1.96", "Se -5.07 2.87 1.71", "Se -5.04 2.86 -1.65", "W -0.29 0.92 0.47", "Se 0.17 0.04 -1.80", "W -3.39 3.80 0.04", "Se -1.64 2.85 1.72", "Se -1.59 2.78 -1.55", "W 0.02 3.88 0.00", "Se 1.56 2.62 1.59", "Se 1.68 2.93 -1.79", "W -3.38 -1.91 0.01", "Se -1.60 -2.68 1.63", "Se -1.66 -2.75 -1.63", "W 0.09 -1.75 -0.05", "Se 1.68 -2.72 1.61", "Se 1.65 -2.86 -1.72", "Se -5.00 -2.87 1.69", "Se -5.02 -2.87 -1.64", "W -5.22 0.96 0.03", "Se -3.58 -0.07 1.79", "Se -3.62 -0.08 -1.78"]}, "run_times": ["relaxation with r²SCAN+rVV10 in our DFT code (3 atoms): 8 s on 8 vCPUs (AMD EPYC).", "starting structures, relaxed by the learned potential PET-MAD-S 1.6 (80 atoms): 46 s on 4 vCPUs (AMD EPYC).", "r²SCAN+rVV10 relaxations in our DFT code, with searches for lower electronic states, 28 runs (80 to 81 atoms): 137 to 719 s each on 16 vCPUs (AMD EPYC).", "a search for resting places and paths, by the learned potential PET-MAD-S 1.6 (81 atoms): 1,414 s on 8 vCPUs (AMD EPYC).", "r²SCAN+rVV10 climbing elastic band in our DFT code, with a search for lower electronic states at its top, 9 runs (81 atoms): 972 to 2,313 s each on 16 vCPUs (AMD EPYC).", "single points in our DFT code, with searches for lower electronic states, by r²SCAN+rVV10, rev-vdW-DF2, RPBE, 5 runs (1 to 81 atoms): 148 to 926 s each on 16 vCPUs (AMD EPYC).", "HSE06+rVV10 single point in our DFT code, started from r²SCAN+rVV10's, with searches for lower electronic states, 4 runs (1 to 81 atoms): 21 to 47 s each on one H200.", "single points in our DFT code, with searches for lower electronic states, by r²SCAN+rVV10 (80 atoms): 312 s on 16 vCPUs (AMD EPYC).", "HSE06+rVV10 single point in our DFT code, started from r²SCAN+rVV10's, with searches for lower electronic states (80 atoms): 42 s on one H100.", "r²SCAN+rVV10 relaxation of the solid metal in our DFT code (1 atoms): 6 s on 8 vCPUs (AMD EPYC)."]}